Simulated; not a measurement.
{"formula": "EuF2", "space_group": "Fm-3m", "property": "relaxed structure and ground state", "method": {"name": "r²SCANh", "program": "our DFT code", "in_general": "The crystal is relaxed with density functional theory in our DFT code, a plane-wave PAW code, using r²SCANh, a hybrid of r²SCAN with a tenth of exact exchange, with spin. DFT starts from a learned potential's guess (PET-MAD or PET-OMat) where that lies near the starting structure, and from the starting structure too where the guess goes far. A few collinear magnetic orders are tried wherever a moment survives, and the relaxation keeps the starting symmetry unless such an order lowers it. All this is at 0 K, for perfectly ordered crystals, without zero-point energy, spin–orbit coupling, a Hubbard U or long-range dispersion forces. Here r²SCAN relaxes each crystal first and searches its magnetic orders. r²SCANh then relaxes it again on a coarser k-mesh, and its energy is corrected to the usual mesh by the change that r²SCAN shows between the two. That leaves an error of about 2 meV per atom in an insulator, and up to 20 in a metal. Where both functionals give a crystal no moments and a gap of over 0.15 eV, and r²SCAN shows that the coarser mesh displaces its structure, that is corrected in the same way.", "caveats": ["With divalent europium a hybrid's gap can depend on the code. In HSE06, on the same structures of 18 such crystals, VASP's gap was 6 to about 75% narrower than that of our DFT code, with a median of 13%. The difference was mostly about 0.2 eV, so it matters most in narrow gaps. Our DFT code is probably nearer to HSE06's own result, since its all-electron and PAW gaps agreed within 3% in three such crystals, though no independent code has confirmed that."]}, "notes": ["Eu's 4f electrons are in the valence. Functionals often place such levels poorly, and we haven't tested r²SCANh on them."], "caution": "Some of these results are doubtful; see the notes after them.", "structure": {"cell": {"a": 5.813}, "sites": [["Eu", "4a", 0, 0, 0], ["F", "8c", 0.25, 0.25, 0.25]], "relaxed_in": "r²SCANh", "starting_structure": "a measured one from the Crystallography Open Database", "before_relaxation": {"space_group": "Fm-3m", "cell": {"a": 5.796}, "sites": [["Eu", "4a", 0, 0, 0], ["F", "8c", 0.25, 0.25, 0.25]]}}, "values": {"volume_Å3_per_atom": 16.37, "density_g_per_cm3": 6.42, "formation_energy_eV_per_atom": -4.148, "band_gap_eV": 1.34, "least_direct_gap_eV": 1.4, "magnetic_order": "ferromagnetic", "net_spin_moment_μB_per_formula_unit": 7.0, "largest_atomic_spin_moment_μB": 6.81}, "measured": ["Measured at an unlisted temperature: a = 5.796 Å (Naturwissenschaften 26, 495, 1938; COD 1010395). Cells that old were often given in kX units, and so may be 0.2% too short. The relaxed volume is 0.9% larger."], "notes_on_the_results": {"notes": ["Relaxed EuF₂: space group Fm-3m, 3 atoms in the primitive cell, 16.37 Å³ per atom, 6.42 g/cm³", "Neighbours: Eu has 8 F at 2.52 Å [EuF₈ cube]. F has 4 Eu at 2.52 Å.", "Formation energy: −4.148 eV per atom, from distorted bcc Eu (space group Cmme, antiferromagnetic in the lowest state that our search found in r²SCANh) and F₂ molecules.", "Magnetism: ferromagnetic, with a net moment of 7.00 μB per formula unit (μ₀M = 1.661 T). The moments within atomic spheres, whose radii are about 0.4 of each atom's shortest bond and so grow with it, are Eu 6.81 μB. r²SCAN searched the magnetic orders from four collinear starts. r²SCANh ran two states with opposed spins, and the lowest was then relaxed in it too. In r²SCANh that lies 0.2 meV per Eu above parallel spins, which is too little to rank them. In r²SCAN itself, the best order with opposed spins lies 1.3 meV per Eu above parallel spins.", "r²SCANh began from r²SCAN's result, and ran on a coarser k-mesh. r²SCAN makes this crystal a metal, unlike r²SCANh, so it can't correct the energy for that mesh, which may leave it off by a few meV per atom.", "r²SCAN had relaxed the crystal to 16.32 Å³ per atom.", "Band gap (r²SCANh): 1.34 eV, indirect, from X to Γ. Both edges belong to the majority spin. The least direct gap within one spin is 1.40 eV, at Γ. On this structure r²SCAN's gap is 0.05 eV, and its least direct gap within one spin is 0.15 eV."]}, "run_times": {"this_calculation": ["Our DFT code, r²SCAN single point, 13 runs (spin-polarised): from 2 s (3 atoms, 8×8×8 k-mesh, light settings) to 28 s (6 atoms, 864 k-points) on 4 vCPUs (Intel Xeon), summing to 2.2 min.", "Our DFT code, r²SCAN single point, 2 runs (spin-polarised): 14 s (6 atoms, 2,048 k-points) and 42 s (12 atoms, 1,024 k-points) on 16 vCPUs (Intel Xeon).", "Our DFT code, r²SCAN relaxation (3 atoms, 9×9×9 k-mesh, spin-polarised, 4 steps): 9 s on 4 vCPUs (Intel Xeon).", "Our DFT code, r²SCAN relaxation (3 atoms, 16×16×16 k-mesh, spin-polarised, 2 steps): 9 s on 16 vCPUs (Intel Xeon).", "Our DFT code, r²SCAN+U single point, 10 runs (spin-polarised): from 3 s (3 atoms, 6×6×6 k-mesh) to 38 s (12 atoms, 256 k-points) on 4 vCPUs (Intel Xeon), summing to 1.8 min.", "Our DFT code, r²SCANh single point, 7 runs (spin-polarised): from 5 s (3 atoms, 5×5×5 k-mesh) to 2.7 min (6 atoms, 256 k-points) on 16 vCPUs (Intel Xeon), summing to 8.1 min.", "Our DFT code, PBEsol+U single point, 3 runs (spin-polarised): from 2 s (3 atoms, 4×4×4 k-mesh) to 4 s (6 atoms, 32 k-points) on 4 vCPUs (Intel Xeon), summing to 9 s.", "Our DFT code, r²SCANh relaxation, 3 runs (spin-polarised, 3 steps): from 52 s (3 atoms, 8×8×8 k-mesh) to 3.1 min (6 atoms, 256 k-points) on 16 vCPUs (Intel Xeon), summing to 6.2 min.", "Our DFT code, r²SCAN single point with band energies, 2 runs (3 atoms, 16×16×16 k-mesh, spin-polarised): 12 s (bands at 5 k-points) and 15 s (bands at 145 k-points) on 4 vCPUs (Intel Xeon).", "Our DFT code, r²SCANh single point with band energies (3 atoms, 5×5×5 k-mesh, bands at 1 k-point, spin-polarised): 22 s on 16 vCPUs (Intel Xeon).", "Together these used 4.5 vCPU-hours."]}}